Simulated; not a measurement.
{"formula": "GaPO4", "space_group": "Cc", "property": "spin–orbit splittings at the band edges", "method": {"name": "r²SCAN with spin–orbit coupling", "program": "dft", "known_error": "In our tests on 11 semiconductors with no atom heavier than tellurium, r²SCAN's split-off energies were typically 5% under the measured ones (in Carrier and Wei, arXiv:cond-mat/0403409), while its gaps are usually too narrow, and its spin splittings have had only one test against measurement (Sakano et al., arXiv:1205.3005)."}, "notes": ["The bands, and so the gap, were made self-consistent with spin–orbit coupling, with no atom moved.", "Coordinates of k are in the reciprocal axes of the conventional cell.", "The remaining notes are on the crystal's structure and ground state.", "The gap in r²SCAN is typically 20 to 30% too narrow, by our tests."], "caution": "The crystal's structure or ground state is in some doubt; see the notes after the results.", "structure": {"cell": {"a": 4.814, "b": 8.965, "c": 7.799, "beta": 107.48}, "sites": [["Ga", "4a", 0, 0.1561, 0], ["P", "4a", 0.1256, 0.4077, 0.7485], ["O", "4a", 0.1059, 0.3306, 0.9193], ["O", "4a", 0.2853, 0.3049, 0.6514], ["O", "4a", 0.2938, 0.4459, 0.3008], ["O", "4a", 0.323, 0.0527, 0.1234]], "relaxed_in": "r²SCAN", "starting_structure": "a calculated one from the Alexandria database"}, "values": {"r²SCAN_gap_without_the_coupling_eV": 5.3, "r²SCAN_gap_with_the_coupling_eV": 5.3, "valence_top_at": "near k = (0.37, 0.46, −0.21)", "conduction_bottom_at": "Γ", "valence_spin_splitting_meV": 5, "conduction_spin_splitting_meV": 0, "conduction_spin_splitting_coefficient_α_eV_Å": "under 0.05"}, "measured": ["Measured on GaPO4 (P3121): band gap 7.1 eV."], "ground_state": {"method": "r²SCAN", "program": "dft", "energy_above_hull_meV_per_atom": 18, "magnetic_order": "none"}, "notes_on_the_results": {"notes": ["Without the coupling, neither edge is a threefold level that lies clear of the other bands, so no split-off energy is given.", "Spins at the valence edge: the band's two branches lie 5.1 meV apart. The edge is a valley away from the k-points at which time reversal makes them meet, so it has no linear coefficient.", "Spins at the conduction edge: the band's two branches lie within 1 meV of each other. Near Γ they have no splitting that is linear in k, or one with a coefficient under 0.05 eV Å.", "The remaining notes are on the crystal's structure and ground state.", "The crystal lies 18 meV per atom above another structure of this formula, a measured one (COD 1518035) in space group P3_121."]}, "run_times": {"this_property": ["r²SCAN+SOC single point with band energies (12 atoms, 75 k-points, with a search for the band edges over many further k-points): 21 s on 16 vCPUs (AMD EPYC)."]}}